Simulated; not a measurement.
{"series": "A free film of a compound in the phase tetragonal (P4₂/nmc) with (100) faces, 4 layers of cations thick, at its crystal's own lattice, bare", "what_changes": "the compound", "about": "These values are gathered from the members' own records, and the series may have further members that aren't given here. A pair of members is compared in the methods that have both. The methods disagree on it if two put it in opposite orders, each by more than any stated margin, and it's otherwise too close to tell if one is within that margin. Signs are counted likewise. A percentage is null where the mean size is within the margin. Agreement between methods doesn't show that they're right.", "quantities": [{"quantity": "the film's energy over the compound's usual crystal, in meV per cation", "methods_and_checks": ["Single points, in VASP unless another code is named, on r²SCAN+rVV10 structures that the learned potential PET-MAD searched, at 0 K with static nuclei. One-shot HSE06 is HSE06's energy and levels on r²SCAN+rVV10's orbitals, without self-consistency. r²SCAN+rVV10's bare surface energies, as means over Wulff shapes, against 17 measured on oxides, nearly all by calorimetry on powders: 28% off on average (our mark is 25%), and 7 are too large in size; the changes between them are 79% off (mark 50%), and 37 of 49 go the right way. This missed our marks. The measurements disagree too: monoclinic ZrO2 has 3.45 J/m² by its heat of solution (Radha et al., 2009), and 1.93 by that of adsorbing water (Drazin and Castro, 2015). r²SCAN+rVV10's shifts of the outer atoms, against 18 from diffraction on TiO2, Al2O3, MgO and ZnO: 64% off on average (our mark is 40%), and 12 are too large in size; 16 of 18 have the right sign. This missed our marks. A search with twice the effort, from another seed, found a lower form, by over 0.02 J/m², in 0 of 40 bare films that keep their phase. The largest gain was 0.00 J/m², or 0% of their mean surface energy. The records give the forms so found, but a film with no such start may have missed as much."], "members": [{"member": "HfO2", "note": "It has left its phase, as it was cut.", "r²SCAN+rVV10": 1004.5, "r²SCAN": 875.5, "PBEsol": 796.6, "LDA": 908.1, "one-shot HSE06": 797.9, "HSE06": 793.4}, {"member": "ZrO2", "note": "It has left its phase, as it was cut.", "r²SCAN+rVV10": 901.5, "r²SCAN": 781.0, "PBEsol": 716.3, "LDA": 828.5, "one-shot HSE06": 724.4, "HSE06": 722.1}, {"member": "Hf0.5Zr0.5O2", "note": "It has left its phase, as it was cut.", "r²SCAN+rVV10": 950.9, "r²SCAN": 826.1, "PBEsol": 755.4, "LDA": 867.4, "one-shot HSE06": 759.9, "HSE06": 756.6}], "agreement": {"margin": 3.0, "all methods": {"on_each_member's_sign": {"agree": 3, "disagree": 0}, "on_each_pair's_order": {"agree": 3, "disagree": 0}}, "r²SCAN against r²SCAN+rVV10": {"on_each_member's_sign": {"agree": 3, "disagree": 0}, "on_each_pair's_order": {"agree": 3, "disagree": 0}, "mean_difference": -125.0, "mean_absolute_difference_as_percent_of_the_mean_size": 13.1, "mean_absolute_difference_in_changes_between_members_as_percent_of_their_mean_size": 8.3}, "PBEsol against r²SCAN+rVV10": {"on_each_member's_sign": {"agree": 3, "disagree": 0}, "on_each_pair's_order": {"agree": 3, "disagree": 0}, "mean_difference": -196.0, "mean_absolute_difference_as_percent_of_the_mean_size": 20.6, "mean_absolute_difference_in_changes_between_members_as_percent_of_their_mean_size": 22.0}, "LDA against r²SCAN+rVV10": {"on_each_member's_sign": {"agree": 3, "disagree": 0}, "on_each_pair's_order": {"agree": 3, "disagree": 0}, "mean_difference": -84.3, "mean_absolute_difference_as_percent_of_the_mean_size": 8.9, "mean_absolute_difference_in_changes_between_members_as_percent_of_their_mean_size": 22.7}, "one-shot HSE06 against r²SCAN+rVV10": {"on_each_member's_sign": {"agree": 3, "disagree": 0}, "on_each_pair's_order": {"agree": 3, "disagree": 0}, "mean_difference": -192.0, "mean_absolute_difference_as_percent_of_the_mean_size": 20.1, "mean_absolute_difference_in_changes_between_members_as_percent_of_their_mean_size": 28.6}, "HSE06 against r²SCAN+rVV10": {"on_each_member's_sign": {"agree": 3, "disagree": 0}, "on_each_pair's_order": {"agree": 3, "disagree": 0}, "mean_difference": -195.0, "mean_absolute_difference_as_percent_of_the_mean_size": 20.5, "mean_absolute_difference_in_changes_between_members_as_percent_of_their_mean_size": 30.8}}}, {"quantity": "the film's gap, in eV", "methods_and_checks": ["Single points, in VASP unless another code is named, on r²SCAN+rVV10 structures that the learned potential PET-MAD searched, at 0 K with static nuclei. One-shot HSE06 is HSE06's energy and levels on r²SCAN+rVV10's orbitals, without self-consistency. The crystals' ionisation energies in HSE06, one-shot or self-consistent, against 9 from photoemission on oxides and GaN: 7% off on average (our mark is 10%), and 3 are too large in size; the changes between them are 71% off (mark 50%), and 24 of 27 go the right way. This missed our marks. A search with twice the effort, from another seed, found a lower form, by over 0.02 J/m², in 0 of 40 bare films that keep their phase. The largest gain was 0.00 J/m², or 0% of their mean surface energy. The records give the forms so found, but a film with no such start may have missed as much. One-shot gaps are wider than self-consistent ones by 10% in TiO2, 32% in CeO2, and within 5% of them in our other compounds that had both."], "members": [{"member": "HfO2", "note": "It has left its phase, as it was cut.", "r²SCAN+rVV10": 4.22, "one-shot HSE06": 5.4, "HSE06": 5.29}, {"member": "ZrO2", "note": "It has left its phase, as it was cut.", "r²SCAN+rVV10": 3.99, "one-shot HSE06": 5.17, "HSE06": 5.08}, {"member": "Hf0.5Zr0.5O2", "note": "It has left its phase, as it was cut.", "r²SCAN+rVV10": 4.03, "one-shot HSE06": 5.21, "HSE06": 5.11}], "agreement": {"margin": 0.05, "all methods": {"on_each_member's_sign": {"agree": 3, "disagree": 0}, "on_each_pair's_order": {"agree": 2, "disagree": 0, "too_close_to_tell": 1}}, "one-shot HSE06 against r²SCAN+rVV10": {"on_each_member's_sign": {"agree": 3, "disagree": 0}, "on_each_pair's_order": {"agree": 2, "disagree": 0, "too_close_to_tell": 1}, "mean_difference": 1.18, "mean_absolute_difference_as_percent_of_the_mean_size": 28.9, "mean_absolute_difference_in_changes_between_members_as_percent_of_their_mean_size": 0.0}, "HSE06 against r²SCAN+rVV10": {"on_each_member's_sign": {"agree": 3, "disagree": 0}, "on_each_pair's_order": {"agree": 2, "disagree": 0, "too_close_to_tell": 1}, "mean_difference": 1.08, "mean_absolute_difference_as_percent_of_the_mean_size": 26.5, "mean_absolute_difference_in_changes_between_members_as_percent_of_their_mean_size": 8.7}}}]}